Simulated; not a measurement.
{"formula": "Ga2GeO5", "space_group": "Cmcm", "property": "point defect", "of": {"defect": "Si on Ga's site"}, "method": {"name": "r²SCAN supercell at one k-point, searched from several starting structures in PBEsol, corrected for its size, and set against HSE06's band edges", "program": "VASP 6.6.1, with our DFT code for the band edges and the permittivity, and pydefect 0.10.1 for the correction"}, "notes": ["Charges from +1 to −1 were calculated, in a supercell of 80 atoms whose images lie 9.6 Å apart. There, at one mean-value k-point, away from Γ, VASP relaxed eleven defect structures with PBEsol, and then, with r²SCAN, the best at each charge that the defect held. A relaxation stops, often at its first step in the second functional, once it is predicted to gain under 4 meV more in the first or 8 meV in the second, and that gain is counted. One that runs out of steps may have up to 50 meV left. The size correction (after Kumagai and Oba) uses a static permittivity of 10 to 36 by axis.", "The remaining notes are on the crystal's structure and ground state.", "The gap in r²SCAN is typically 20 to 30% too narrow, by our tests."], "caution": "Some of these results are doubtful; see the notes after them.", "structure": {"cell": {"a": 3.65, "b": 9.767, "c": 9.594}, "sites": [["Ga", "8f", 0, 0.133, 0.0678], ["Ge", "4c", 0, 0.8149, 0.25], ["O", "4c", 0, 0.2566, 0.25], ["O", "8f", 0, 0.0549, 0.6157], ["O", "8f", 0, 0.3112, 0.589]], "relaxed_in": "r²SCAN", "starting_structure": "a calculated one from the Alexandria database"}, "values": {"host_band_gap_eV": 4.55, "stable_charges": [1, 0], "transition_levels": [{"charges": "+1/0", "above_valence_band_eV": 4.53, "below_conduction_band_eV": 0.02, "kind": "shallow donor"}], "formation_energy_with_fermi_level_at_valence_band_top_eV": {"+1": -2.31, "0": 2.22}, "formation_energy_with_fermi_level_in_mid_gap_eV": -0.04, "growth_for_these_energies": {"favours_the_defect": "most", "chemical_potentials_from_elements_at_0_K_eV": {"Si": -3.61, "Ga": -1.13}, "in_equilibrium_with": ["the phases into which the crystal would decompose, in its place", "elemental Ge", "solid Ga₂O₃ from the Materials Project", "solid GeO₂ from the Materials Project", "solid SiO₂ from the Materials Project"]}}, "ground_state": {"method": "r²SCAN", "program": "our DFT code", "energy_above_hull_meV_per_atom": 56, "magnetic_order": "none"}, "notes_on_the_results": {"notes": ["Aligned by the mean electrostatic potential, HSE06's valence-band top lies 0.78 eV below r²SCAN's, and its conduction-band bottom 0.33 eV above r²SCAN's, whose gap is 3.44 eV with the supercell's settings. Unless it is said below, a deep level stays put while those edges move, so its depth changes by that edge's shift.", "The level (+1/0) is shallow: no deeper state of its electron was found by a search that began in PBEsol, and a hydrogen-like model with a calculated band mass of 0.28 free-electron masses binds it by roughly 0.016 eV.", "At a charge of +1, it has 6 O at 1.76 to 2.11 Å, where Ga had 6 O at 1.89 to 2.30 Å.", "These energies put the crystal 56 meV per atom above its competing phases of other formulas, so it is taken as level with them, which narrows the chemical potentials' range or fixes them.", "At a charge of −1 the extra electrons spread widely from each of the search's usual starting structures that settled in PBEsol, whose conduction band lies too low. So four distorted starting structures were relaxed again at a k-point where that band lies 1.17 eV higher. The lowest structure that kept those electrons localised was relaxed in r²SCAN at the usual k-point, and kept them there too.", "With the Fermi level at the valence-band top, the formation energy is 8.09 eV at a charge of −1. By these runs that charge is never stable, and in a larger cell the defect may not keep it.", "O₂ is taken as no richer than at 1000 K and 1 bar, and all else is at 0 K. With the Fermi level less than 2.31 eV above the valence-band top its energy is below zero, so it would form until it had pushed the Fermi level back. No growth is in equilibrium with so unstable a crystal. Its own atoms' chemical potentials are on average 0.06 eV higher than those that are used, and one element's may be many times that, which would shift the formation energies, but not the levels.", "Only the nearest neighbours are listed, so longer bonds may be left out. HSE06 often makes so wide a gap too narrow, by a few tenths of an eV or, in the widest, by over 2 eV, so levels may lie further from one edge or both than is given, and one just inside the true gap may be missed. The edges' error also passes into the formation energies of charged states, and of those with a shallow or localised carrier."], "on_the_method": {"known_error": "Twenty donors' levels were 0.15 eV from measured ones on average, but the seven deeper than 0.1 eV were 0.4 off and the worst 1.4; formation energies were 0.5 eV off for Schottky and Frenkel pairs, nearly all in halides, and a like calculation of neutral oxygen vacancies was 0.8 eV off."}}, "run_times": {"this_property": ["Our DFT code, r²SCAN single point (16 atoms, 81 k-points): 7 s on 4 vCPUs (AMD EPYC).", "Our DFT code, HSE06 single point with band energies (16 atoms, 30 k-points, bands at 3 k-points): 43 s on 16 vCPUs (AMD EPYC).", "Our DFT code, r²SCAN single point with band energies (16 atoms, 108 k-points, bands at 4 k-points): 9 s on 4 vCPUs (AMD EPYC).", "Our DFT code, r²SCAN DFPT Γ-point phonons, permittivity and Born charges with their ground state (16 atoms, 81 k-points, further k-points of its own for the field's response): 37 s on 16 vCPUs (AMD EPYC).", "pydefect, finite-size charge corrections, 17 runs: 3 to 5 s each on 4 vCPUs (AMD EPYC), summing to 67 s.", "Its runs, timed or not, include those on the perfect crystal, and any on an element, but not those behind its hull of competing phases."]}}